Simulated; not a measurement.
{"formula": "SnH5C2PO3", "space_group": "Cc", "property": "band gap", "method": {"name": "HSE06, without phonons or spin–orbit coupling, but for the values that name the coupling", "program": "dft"}, "notes": ["HSE06's band edges were sought on its k-mesh, at points where the ground state's bands lie at or near their edges, and where its own levels pointed to a narrower gap. So a place that symmetry doesn't fix is usually taken from those bands, and is only rough.", "The change that spin–orbit coupling makes to the gap is from HSE06 made self-consistent with it.", "Coordinates of k are in the reciprocal axes of the conventional cell."], "structure": {"cell": {"a": 4.597, "b": 18.291, "c": 6.396, "beta": 99.19}, "sites": [["Sn", "4a", 0, 0.0707, 0], ["H", "4a", 0.0702, 0.2632, 0.188], ["H", "4a", 0.1562, 0.3739, 0.8399], ["H", "4a", 0.2418, 0.2433, 0.9662], ["H", "4a", 0.3222, 0.1696, 0.366], ["H", "4a", 0.411, 0.3044, 0.1615], ["C", "4a", 0.0313, 0.3497, 0.9548], ["C", "4a", 0.1988, 0.2866, 0.0749], ["P", "4a", 0.4401, 0.0774, 0.621], ["O", "4a", 0.2245, 0.4647, 0.2136], ["O", "4a", 0.231, 0.0273, 0.4747], ["O", "4a", 0.3017, 0.1122, 0.7995]], "relaxed_in": "r²SCAN+rVV10", "starting_structure": "a measured one from the Crystallography Open Database"}, "values": {"band_gap_eV": 5.08, "gap_type": "indirect", "valence_top_at": "near k = (0.01, 0, 0.32)", "conduction_bottom_at": "zone-boundary point k = (0.5, 0.5, 0)", "least_direct_gap_eV": 5.14, "least_direct_gap_at": "zone-boundary point k = (0.5, 0.5, 0)", "band_gap_with_spin_orbit_eV": 5.05, "least_direct_gap_with_spin_orbit_eV": 5.12}, "ground_state": {"method": "r²SCAN+rVV10", "program": "dft", "energy_above_hull_meV_per_atom": 17, "band_gap_eV": 4.33, "band_gap_with_spin_orbit_eV": 4.3, "magnetic_order": "none"}, "notes_on_the_results": {"on_the_method": {"known_error": "In our tests on crystals other than halides to which it gave 4 to 6 eV, HSE06 missed 14 measured band gaps by 0.4 eV on average, nearly always too narrow, and 28 edges of absorption by as much, either way."}}, "run_times": {"this_property": ["HSE06 single point with band energies, 2 runs (24 atoms): 24 s (15 k-points, bands at 3 k-points) and 27 s (36 k-points, bands at 5 k-points) on 16 vCPUs (AMD EPYC).", "HSE06+SOC single point with band energies (24 atoms, 15 k-points, bands at 3 k-points): 2.2 min on 16 vCPUs (AMD EPYC).", "Together these used 48 vCPU-minutes."]}}